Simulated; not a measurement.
{"formula": "LiSrFeF6", "space_group": "P2_1/c", "property": "band gap", "method": {"name": "HSE06, without phonons or spin–orbit coupling", "program": "dft", "known_error": "In our tests on 44 magnetic insulators of 3d metals, HSE06 missed the measured gap, mostly an edge of absorption, by 0.7 eV on average, and was usually too wide."}, "notes": ["Excitations within a partly filled d shell can absorb light far below this gap.", "Coordinates of k are in the reciprocal axes of the conventional cell.", "The remaining notes are on the crystal's structure and ground state.", "r²SCAN+U can choose the wrong magnetic order, or give one to a crystal that really has none."], "caution": "The crystal's structure or ground state is in some doubt; see the notes after the results.", "values": {"band_gap_eV": 5.38, "gap_type": "direct", "valence_top_at": "zone-boundary point k = (0.5, 0, −0.5)", "conduction_bottom_at": "zone-boundary point k = (0.5, 0, −0.5)", "least_direct_gap_eV": 5.38, "sizes_of_the_largest_moments_within_atomic_spheres_μB": {"Fe": 4.09, "F": 0.1}}, "structure": {"cell": {"a": 5.306, "b": 8.696, "c": 10.228, "beta": 92.68}, "sites": [["Li", "4e", 0.2039, 0.0814, 0.2598], ["Sr", "4e", 0.2504, 0.7005, 0.5029], ["Fe", "4e", 0.2932, 0.0828, 0.7399], ["F", "4e", 0.0247, 0.0406, 0.8632], ["F", "4e", 0.11, 0.2331, 0.6393], ["F", "4e", 0.1293, 0.5861, 0.148], ["F", "4e", 0.3834, 0.2421, 0.3519], ["F", "4e", 0.4053, 0.5939, 0.8566], ["F", "4e", 0.5125, 0.5371, 0.363]], "relaxed_in": "r²SCAN+U (U = 2.5 eV on Fe)", "starting_structure": "a calculated one from the Materials Project"}, "ground_state": {"method": "r²SCAN+U", "program": "dft", "energy_above_hull_meV_per_atom": 0, "band_gap_eV": 4.03, "magnetic_order": "antiferromagnetic", "kind_of_order_is_decided_in_this_method": false}, "notes_on_the_results": {"notes": ["The conduction bands are as low at the zone-boundary point k = (0.5, 0, 0), to within 0.01 eV.", "The remaining notes are on the crystal's structure and ground state.", "The magnetic order is undecided, since the lowest states are too close to rank with confidence."]}, "run_times": {"this_property": ["HSE06 single point with band energies (36 atoms, 18 k-points, bands at 8 k-points, spin-polarised): 3.2 min on 16 vCPUs (AMD EPYC)."]}}